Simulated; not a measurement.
{"formula": "CuInS2", "space_group": "I-42d", "property": "the optical frequencies, with the atoms that move in each", "method": {"name": "lattice dynamics at Γ, starting from the crystal as relaxed in HSEsol", "program": "our DFT code", "run_in": "HSEsol", "as_run": ["Our DFT code calculated the vibrations at Γ by perturbation theory in HSEsol, for the relaxed crystal. The force constants come from a coarser k-mesh than usual, and are corrected by the change that r²SCAN shows between the two."], "in_general": "The harmonic frequencies at the zone centre of the primitive cell are calculated in the ground state's own method and magnetic order, for a metal or an insulator. They leave out the longitudinal shift, anharmonicity and the rest of the zone, so they can't show that a crystal is stable. Against 15 or more crystals' measurements, r²SCAN's and HSE06's highest frequency was typically 2 or 3% off, more if soft. Our DFT code gives the force constants, or VASP the forces on displaced atoms, from which our own scripts take them. The scripts impose the crystal's symmetry and the acoustic sum rule, and find the modes."}, "notes": ["Our DFT code calculated the vibrations at Γ by perturbation theory in HSEsol, for the relaxed crystal. The force constants come from a coarser k-mesh than usual, and are corrected by the change that r²SCAN shows between the two."], "structure": {"cell": {"a": 5.481, "c": 11.068}, "sites": [["Cu", "4a", 0, 0, 0], ["In", "4b", 0, 0, 0.5], ["S", "8d", 0.226, 0.25, 0.125]], "relaxed_in": "HSEsol", "starting_structure": "a measured one from the Crystallography Open Database"}, "values": {"lowest_optical_vibration_at_Γ_in_cm⁻¹": 74, "highest_vibration_at_Γ_without_the_longitudinal_shift_in_cm⁻¹": 335}, "notes_on_the_results": {"notes": ["Optical vibrations at Γ in cm⁻¹, each with the element that has the largest share of its kinetic energy: 74 (×2, 58% Cu), 84 (53% Cu), 92 (×2, 56% In), 95 (52% Cu), 143 (×2, 67% Cu), 163 (51% In), 244 (74% S), 250 (×2, 78% S), 280 (100% S), 301 (100% S), 303 (×2, 80% S), 329 (×2, 86% S), 333 (88% S), 334 (87% S), 335 (100% S). In a polar crystal these are the transverse frequencies.", "Each element's frequency in cm⁻¹, if one of its atoms moved in every primitive cell, all in step, with the other atoms held, as a root mean square over sites and directions: Cu 127, In 155 and S 283. The root mean square of all the frequencies at Γ, with the three acoustic ones as zero, is 224 cm⁻¹."]}, "run_times": {"this_calculation": ["Our DFT code, HSEsol DFPT Γ-point phonons with their ground state (8 atoms, 32 k-points): 7.5 min on 16 vCPUs (Intel Xeon).", "Our DFT code, r²SCAN DFPT Γ-point phonons with their ground state (8 atoms, 32 k-points): 2.6 min on 4 vCPUs (Intel Xeon).", "Our DFT code, r²SCAN DFPT Γ-point phonons with their ground state (8 atoms, 245 k-points): 2.1 min on 16 vCPUs (AMD EPYC).", "Together these used 2.7 vCPU-hours."]}}